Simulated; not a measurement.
{"formula": "Ta2VRu3", "space_group": "Pmma", "property": "magnetic ground state among collinear orders", "method": {"name": "r²SCAN", "program": "dft", "known_error": "On metals of V to Ni other than oxides and halides in our tests, it told rightly whether a magnet has a net moment or is an antiferromagnet in 82 of 96, made strong magnets' net moments 14% too large on average, and gave moments to 13 of 22 that have no magnetic order. Its competing phases and elements may have used any of our builds. Put on one zero, their energies agreed within 0.13 meV per atom in nine of ten, but about one magnetic run in fifty ended in another state."}, "notes": ["The moments are spins alone, and a site's is that within a sphere whose radius is about 0.4 of its atom's shortest bond.", "The polarisation is averaged over about 0.1 eV.", "Moments that are too large can reverse the polarisation's sign, as they do in iron.", "The values leave out spin–orbit coupling.", "In our tests r²SCAN made most magnetic metals' net moments too large, a few by over half. A weak moment can be several times too large, and even a large one may not be real."], "caution": "Some of these results are doubtful; see the notes after them.", "structure": {"cell": {"a": 13.422, "b": 2.988, "c": 4.48}, "sites": [["Ta", "4i", 0.0798, 0, 0.2024], ["V", "2e", 0.25, 0, 0.694], ["Ru", "2f", 0.25, 0.5, 0.1817], ["Ru", "4j", 0.0977, 0.5, 0.6886]], "relaxed_in": "r²SCAN", "starting_structure": "a calculated one from the Open Quantum Materials Database"}, "values": {"magnetic_order": "ferromagnetic", "kind_of_order_is_decided_in_this_method": false, "net_moment_μB_per_formula_unit": 0.1, "magnetisation_T": 0.013, "site_moments_μB": {"V": 0.13}, "spin_polarisation_at_fermi_level_percent": 7, "list_of_orders": [{"order": "parallel spins", "energy_meV_per_magnetic_atom": 0}, {"order": "no moments", "energy_meV_per_magnetic_atom": 0.7}]}, "ground_state": {"method": "r²SCAN", "program": "dft", "energy_above_hull_meV_per_atom": 63}, "notes_on_the_results": {"notes": ["By their coarse meshes of k-points, the list's energies can be several meV off.", "The magnetic order is undecided, since the lowest states are too close to rank with confidence. The values are for one of them. DFT often gives a metal weak moments that the real one lacks, so this one's may not be real.", "No state is clearly lower than this one, of those found from 13 collinear starts. The list's distances and energies, per V, are from rougher runs with fewer k-points, on the structure relaxed from parallel spins. With the two compared states relaxed and with the full k-points, the best other state lies 0.2 meV per V higher. One rougher run, whose opposed spins are slight within the atomic spheres, ended 0.3 meV per V above parallel spins, and isn't counted among the other states."]}}